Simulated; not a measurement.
{"formula": "Cs2TiI5", "space_group": "I4mm", "property": "effective masses", "method": {"name": "r²SCAN+U+rVV10 without spin–orbit coupling or phonons, as the bare bands' conductivity masses, averaged over each edge's carriers at 300 K", "program": "The DFT code and BoltzTraP2 26.3.1"}, "notes": ["A carrier's mass is the harmonic mean over directions.", "The distance to the next band is the least at one k-point, among the states within 0.1 eV of the edge.", "Spin–orbit coupling on its heavy atoms can change the masses markedly.", "The moments are held in their order, which a real crystal may have lost at 300 K. Another order, even of nearly the same energy, can halve or double a heavy mass.", "Values are capped at 50 mₑ. A heavier mass is only rough, and the interpolation's noise can make it far too light.", "These masses can depend strongly on the U, and with the same U two codes differed by a quarter in one of our tests. Real carriers in such a crystal may hop as small polarons, which are left out.", "The remaining notes are on the crystal's structure and ground state.", "In our tests on five chlorides and bromides, the gap in r²SCAN with a U was up to 1.5 eV too narrow.", "r²SCAN+U+rVV10 can choose the wrong magnetic order, or give one to a crystal that really has none.", "A U can give moments to a compound with one d electron that really has none, as it does the metal SrVO₃, and VO₂, whose ions really pair."], "caution": "Some of these results are doubtful; see the notes after them.", "structure": {"cell": {"a": 8.594, "c": 10.374}, "sites": [["Cs", "4b", 0, 0.5, 0], ["Ti", "2a", 0, 0, 0.1983], ["I", "2a", 0, 0, 0.9479], ["I", "8c", 0.2257, 0.2257, 0.2518]], "relaxed_in": "r²SCAN+U+rVV10 (U = 1.4 eV on Ti)", "starting_structure": "a calculated one from the Alexandria database"}, "values": {"electron_mass_mₑ": 22, "electron_masses_by_direction_mₑ": {"in the ab plane": 16, "along c": "over 50"}, "electron_density_of_states_mass_mₑ": 12, "effective_density_of_conduction_states_at_300_K_per_cm3": 1e+21, "distance_to_the_next_conduction_band_of_its_spin_eV": 0.0, "hole_mass_mₑ": 5.3, "hole_masses_by_direction_mₑ": {"in the ab plane": 3.5, "along c": "over 50"}, "hole_density_of_states_mass_mₑ": 5.1, "effective_density_of_valence_states_at_300_K_per_cm3": 2.9e+20, "distance_to_the_next_valence_band_of_its_spin_eV": 0.43}, "ground_state": {"method": "r²SCAN+U+rVV10", "program": "dft", "energy_above_hull_meV_per_atom": 61, "magnetic_order": "antiferromagnetic"}, "notes_on_the_results": {"notes": ["Electrons: 15.6 mₑ in the ab plane and 99 along c, with a harmonic mean of 21.7. Their density-of-states mass, with all bands and valleys, is 12.0 mₑ. At the edge's own wavevector, the next band of its spin lies 0.07 eV higher. Among the states within 0.1 eV of the edge, that vertical distance falls to zero.", "Holes: 3.52 mₑ in the ab plane and 760 along c, with a harmonic mean of 5.27. Their density-of-states mass, with all bands and valleys, is 5.10 mₑ. At the edge's own wavevector, the next band of its spin lies 0.61 eV lower. Among the states within 0.1 eV of the edge, that vertical distance falls to about 0.43 eV.", "The magnetic cell is twice as large as the crystal's primitive cell. That folds the bands, so the next band can be the same one, brought from another wavevector.", "The remaining notes are on the crystal's structure and ground state.", "The spins lie 8.0 Å or more apart and hardly couple, so they would be paramagnetic at all but the lowest temperatures."], "on_the_method": {"known_error": "We have no test on magnets or on bands as narrow as its electrons' and holes', whose masses depend strongly on the functional and the U, and whose real carriers often hop as small polarons."}}, "run_times": {"this_property": ["r²SCAN+U+rVV10 single point with band energies, 4 runs (16 atoms, 54 k-points, spin-polarised): from 38 s (bands at 15 k-points) to 5.1 min (bands at 320 k-points) on 16 vCPUs (Intel Xeon), summing to 14 min.", "BoltzTraP2, band interpolation and Boltzmann transport (16 atoms, 12 bands, 65 irreducible k-points): 3 s on 4 vCPUs (Intel Xeon).", "Together these used 3.7 vCPU-hours."]}}